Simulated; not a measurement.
{"formula": "Ca3SiN", "space_group": "Pm-3m", "property": "optical response and colour of a metal", "method": {"name": "r²SCAN", "program": "dft", "known_error": "In our tests on 21 metals, its reflectance near 633 nm missed the measured one by 4 percentage points in the median, but by 19 to 28 in copper, TiN and AuAl₂, and in an earlier test by 38 in VN."}, "notes": ["The spectrum is that of independent particles, without local fields or spin–orbit coupling. The free electrons' damping isn't calculated, but taken as 0.1 eV. The transitions between bands are smeared by 0.1 eV, and their lifetimes, which would smooth peaks and dips, are left out.", "A reflectance is a flat surface's at normal incidence, and the colour is that of its mirror reflection in daylight. They and ε are means over polarisations. The film is free-standing and has that mean ε, and the sunlight is AM1.5G. The sphere is far smaller than the wavelength, and a value for a range is a mean over photon energy. The dip is the lowest clear local minimum from 390 to 750 nm, and its place is only rough.", "These are the figures of the magnetic order that is given, and can change much with that order. The plasma energy and colour can be far off if the moments are false.", "The lowest plasmon is taken as the first energy at which ε₁ rises through zero with an ε₂ under 2, or under 5 if that zero is sharp. The strongest peak of energy loss can lie far higher."], "caution": "The crystal's structure or ground state is in some doubt; see the notes after the results.", "values": {"unscreened_plasma_energy_of_free_electrons_eV": 2.89, "lowest_plasmon_eV": 7.98, "interband_onset_eV": null, "reflectance_percent": {"450 nm": 25, "550 nm": 18, "633 nm": 11, "650 nm": 11}, "permittivity_at_633_nm": {"ε1": 3.2, "ε2": 1.7}, "dip_in_reflectance": {"wavelength_nm": 640, "reflectance_percent": 11}, "interband_ε2": {"0.5 eV": 14, "0.75 eV": 15, "1 eV": 9.0, "1.25 eV": 3.9, "1.5 eV": 3.1, "2 eV": 1.5, "3 eV": 4.8, "5 eV": 5.4}, "colour_CIELAB": {"L*": 49, "a*": -5, "b*": -13, "C*": 14}, "sunlight_absorbed_by_an_opaque_piece_percent": 69, "daylight_through_a_10_nm_film_percent": 77, "absorption_of_a_small_sphere_in_water_um2_per_um3": {"400 to 700 nm": 8.0, "700 to 1350 nm": 19}, "mean_interband_ε2_from_800_to_2500_nm": 9.2}, "structure": {"cell": {"a": 4.786}, "sites": [["Ca", "3c", 0, 0.5, 0.5], ["Si", "1a", 0, 0, 0], ["N", "1b", 0.5, 0.5, 0.5]], "relaxed_in": "r²SCAN", "starting_structure": "a calculated one from the Alexandria database"}, "ground_state": {"method": "r²SCAN", "program": "dft", "energy_above_hull_meV_per_atom": 78, "magnetic_order": "ferromagnetic"}, "notes_on_the_results": {"notes": ["The mean ε₁ first rises through zero at 1.45 eV, but with an ε₂ of 3.6 that is too damped to count as a plasmon. With such a loss a zero counts only if its width is under a fifth of its energy, and this one's width is 1.10 eV. The lowest zero that is sharp, or has little loss, is the plasmon at 7.98 eV.", "Up to 8 eV, the mean ε₂ of the transitions between bands has local peaks of 18 at 0.6 eV, 19 at 4.2 eV and 3.1 at 7.6 eV. It is already over 1 at 0.3 eV, the lowest energy that is looked at, so no onset is given. A clear window, in which it stays under 1 just above the plasmon, is looked for only where the plasmon lies under 5 eV.", "Between 0.5 and 5 eV, a small sphere of it in water absorbs with its most prominent peak at 1.27 eV, where its cross-section for each volume is 31 μm² per μm³ and ε is −2.3 + 4.1i. By 5 eV that cross-section has risen further, to 97. The sphere's plasmon needs ε₁ near −3.5 and a small ε₂.", "The remaining notes are on the crystal's structure and ground state.", "DFT often gives a metal weak moments that the real one lacks, so this one's may not be real."]}, "run_times": {"this_property": ["r²SCAN single point with independent-particle optics (5 atoms, 864 k-points, 67 bands, k·p interpolation between the k-points, spin-polarised): 44 s on 4 vCPUs (Intel Xeon)."]}}